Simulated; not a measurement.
{"formula": "KSmP4O12", "space_group": "C2/c", "property": "electronic permittivity and Born charges", "method": {"name": "HSE06 perturbation theory, with the ions held, on the structure from r²SCAN", "program": "our DFT code", "known_error": "In our tests of HSE06 on 19 crystals without moments, the electronic permittivity was typically 2% from the measured one, and at worst 35% too low, but no tested crystal had 4f in the core."}, "notes": ["The indices and the reflectance, at normal incidence, hold well below the gap and above the vibrations, and the polarisability is by Clausius and Mossotti's relation. A single permittivity is a mean over directions, and the single index and the reflectance follow from the mean electronic permittivity. The principal indices are listed lowest first, and the birefringence is their spread.", "Tensors have x along a and y in the plane of a and b, and a Born tensor is that of the atom at its site's listed position, with a row for each direction of the field. An element's sites are numbered in the structure's order.", "The structure's stability wasn't tested in HSE06.", "The remaining notes are on the crystal's structure and ground state.", "Sm is calculated as trivalent, with its 4f electrons held in the core, so their moment and levels are left out. Its PAW file is pslibrary's, regenerated with an added f projector that was set by agreement with VASP.", "Sm's empty 4f level may really lie below the conduction band, and narrow the gap.", "The gap in r²SCAN is usually too narrow, unless a real 4f level lies inside it."], "values": {"electronic_permittivity": 2.52, "refractive_index": 1.59, "principal_refractive_indices": [1.585, 1.587, 1.595], "birefringence": 0.009, "reflectance_below_the_gap": 0.052, "electronic_polarisability_Å3_per_formula_unit": 19.4, "electronic_permittivity_tensor": [[2.54, 0, -0.01], [0, 2.51, 0], [-0.01, 0, 2.52]], "born_charges_e": [{"site": "K", "mean": 1.25, "tensor": [[1.19, 0, 0], [0, 1.33, 0], [-0.03, 0, 1.23]]}, {"site": "Sm", "mean": 4.13, "tensor": [[4.15, 0, 0.33], [0, 3.75, 0], [-0.13, 0, 4.49]]}, {"site": "P1", "mean": 3.61, "tensor": [[3.66, -0.12, -0.26], [-0.24, 3.94, 0.28], [0.37, 0.21, 3.22]]}, {"site": "P2", "mean": 3.61, "tensor": [[3.91, 0.31, -0.1], [-0.23, 3.54, 0.4], [-0.3, 0.15, 3.39]]}, {"site": "O1", "mean": -1.64, "tensor": [[-1.23, -0.04, 0.01], [0, -1.99, 0.93], [-0.06, 0.77, -1.71]]}, {"site": "O2", "mean": -1.68, "tensor": [[-1.59, -0.89, 0.17], [-0.95, -2.37, 0.38], [0.1, 0.32, -1.09]]}, {"site": "O3", "mean": -1.8, "tensor": [[-2.38, -1.12, 0.44], [-1.04, -1.95, 0.13], [0.29, 0.11, -1.06]]}, {"site": "O4", "mean": -1.61, "tensor": [[-1.32, -0.18, -0.55], [-0.08, -1.35, -0.42], [-0.33, -0.37, -2.16]]}, {"site": "O5", "mean": -1.59, "tensor": [[-1.76, 0.01, -0.62], [0.11, -1.25, 0.07], [-0.68, -0.07, -1.75]]}, {"site": "O6", "mean": -1.6, "tensor": [[-1.97, 0.25, 0.75], [0.33, -1.12, -0.25], [0.69, -0.2, -1.7]]}]}, "structure": {"cell": {"a": 7.866, "b": 12.402, "c": 10.566, "beta": 110.7}, "sites": [["K", "4e", 0, 0.1838, 0.25], ["Sm", "4e", 0, 0.8804, 0.25], ["P", "8f", 0.0422, 0.3287, 0.9996], ["P", "8f", 0.2172, 0.4772, 0.4402], ["O", "8f", 0.0595, 0.2437, 0.5974], ["O", "8f", 0.0691, 0.4278, 0.9132], ["O", "8f", 0.0932, 0.3728, 0.4281], ["O", "8f", 0.151, 0.0135, 0.4184], ["O", "8f", 0.2112, 0.2988, 0.1133], ["O", "8f", 0.2192, 0.0259, 0.6757]], "relaxed_in": "r²SCAN", "starting_structure": "a measured one from the Crystallography Open Database"}, "ground_state": {"method": "r²SCAN", "program": "our DFT code", "energy_above_hull_meV_per_atom": 0, "magnetic_order_without_4f_moments": "none"}, "run_times": {"this_property": ["Our DFT code, HSE06 single point (36 atoms, 9 k-points): 85 s on 16 vCPUs (Intel Xeon).", "Our DFT code, HSE06 DFPT permittivity and Born charges with their ground state (36 atoms, 9 k-points): 6.8 min on 32 vCPUs (Intel Xeon).", "Together these used 4.0 vCPU-hours."]}}